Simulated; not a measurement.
{"formula": "ScMg2Au3", "space_group": "P-3m1", "property": "electric field gradients and quadrupole couplings", "method": {"name": "r²SCAN", "program": "dft", "known_error": "In our tests on 74 crystals, 83 quadrupole couplings of various elements lay typically 10% from the measured ones, and within 25% four times in five, though small ones can be far off."}, "notes": ["Spin–orbit coupling is left out, which can move the gradients at and beside Au. In our tests it moved some heavy elements' by next to nothing, and Bi's in Bi₂Se₃ by over half."], "caution": "Some of these results are doubtful; see the notes after them.", "values": {"sites": null}, "structure": {"cell": {"a": 4.687, "c": 11.436}, "sites": [["Sc", "2d", "1/3", "2/3", 0.1652], ["Mg", "1a", 0, 0, 0], ["Mg", "1b", 0, 0, 0.5], ["Mg", "2d", "1/3", "2/3", 0.6622], ["Au", "2c", 0, 0, 0.2504], ["Au", "2d", "1/3", "2/3", 0.4146], ["Au", "2d", "1/3", "2/3", 0.9129]], "relaxed_in": "r²SCAN", "starting_structure": "a calculated one from the Alexandria database"}, "ground_state": {"method": "r²SCAN", "program": "dft", "energy_above_hull_meV_per_atom": 8, "magnetic_order": "none"}, "notes_on_the_results": {"notes": ["The gradients are for atoms at rest. Vzz is the tensor's principal value of largest size, in 10²¹ V/m², and η its asymmetry. C_Q is the size of eQVzz/h, for ¹⁹⁷Au, which has spin 3/2 and Q = +547 mb (Stone, IAEA, INDC(NDS)-0833, 2021). A site's number counts its element's sites in the structure's order. None is given as a value, since a gradient at Au didn't settle.", "At Au1, Vzz = +0.41 along c (towards a neighbouring Mg) and η = 0, so ¹⁹⁷Au has C_Q = 5.39 MHz and its NQR line at 2.70 MHz. A coarser mesh of k-points changes it by 12%.", "At Au2, Vzz = +4.59 along c (along its bonds to Mg and Sc) and η = 0, so ¹⁹⁷Au has C_Q = 60.8 MHz and its NQR line at 30.4 MHz. A coarser mesh of k-points changes it by 5%.", "The gradient at Au3 didn't settle, since its Vzz of about −0.57 changes by 0.41 on a coarser mesh of k-points.", "By Löwdin's projections, Au1's d orbitals hold 9.73 electrons, and dxy + dx²−y² − (dxz + dyz)/2 − dz² is −0.02, with z along the axis of Vzz; Au2's d orbitals hold 9.80 electrons, and dxy + dx²−y² − (dxz + dyz)/2 − dz² is +0.03, with z along the axis of Vzz. These counts move charge from anions to cations, so they compare only between sites with like neighbours, and to about 0.03 electron. A positive imbalance makes Vzz more positive, but uneven p orbitals, which aren't counted, often outweigh it.", "Vzz at other sites: Sc +0.20, Mg1 −0.12, Mg2 +0.03, Mg3 +0.02.", "At another element's site that isn't called unsure, a coarser mesh of k-points may change the gradient by up to a quarter, or by 0.04 × 10²¹ V/m² where it is small."]}, "run_times": {"this_property": ["r²SCAN single point with electric field gradients (12 atoms, 1,125 k-points, 800 eV cutoff): 31 s on 16 vCPUs (AMD EPYC).", "r²SCAN single point with electric field gradients (12 atoms, 540 k-points, 800 eV cutoff): 68 s on 4 vCPUs (AMD EPYC).", "r²SCAN single point (12 atoms, 540 k-points): 38 s on 4 vCPUs (AMD EPYC).", "Together these used 15 vCPU-minutes."]}}